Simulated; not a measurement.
{"formula": "SrAg2GeS4", "space_group": "I222", "property": "spin–orbit splittings at the band edges", "method": {"name": "r²SCAN with spin–orbit coupling", "program": "dft", "known_error": "In our tests on 11 semiconductors with no atom heavier than tellurium, r²SCAN's split-off energies were typically 5% under the measured ones (in Carrier and Wei, arXiv:cond-mat/0403409), while its gaps are usually too narrow, and its spin splittings have had only one test against measurement (Sakano et al., arXiv:1205.3005)."}, "notes": ["The bands, and so the gap, were made self-consistent with spin–orbit coupling, with no atom moved.", "Coordinates of k are in the reciprocal axes of the conventional cell.", "The remaining notes are on the crystal's structure and ground state.", "r²SCAN puts Cu's and Ag's filled d levels too high, so such a compound's gap is typically 0.6 to 1.1 eV too narrow, and can close."], "values": {"r²SCAN_gap_without_the_coupling_eV": 0.85, "r²SCAN_gap_with_the_coupling_eV": 0.84, "valence_top_at": "zone-boundary point k = (0, 0, 1)", "conduction_bottom_at": "Γ", "valence_spin_splitting_meV": 0, "valence_spin_splitting_coefficient_α_eV_Å": 0.06, "conduction_spin_splitting_meV": 0, "conduction_spin_splitting_coefficient_α_eV_Å": "under 0.05"}, "measured": ["Measured on Ag2SrGeS4 (tetragonal Ag2BaGeS4 type, I-42m): band gap 1.73 eV (powder, diffuse reflectance)."], "structure": {"cell": {"a": 6.799, "b": 6.93, "c": 7.682}, "sites": [["Ag", "4i", 0, 0, 0.3013], ["Sr", "2b", 0.5, 0, 0], ["Ge", "2d", 0, 0.5, 0], ["S", "8k", 0.189, 0.3126, 0.8355]], "relaxed_in": "r²SCAN", "starting_structure": "a calculated one, made by putting other elements into a structure from the Materials Project or the Crystallography Open Database and relaxing it with the learned potential PET-OMat"}, "ground_state": {"method": "r²SCAN", "program": "dft", "energy_above_hull_meV_per_atom": 0, "magnetic_order": "none"}, "notes_on_the_results": {"notes": ["Without the coupling, neither edge is a threefold level that lies clear of the other bands, so no split-off energy is given.", "Spins at the valence edge: the band's two branches lie within 1 meV of each other. Near the zone-boundary point k = (0, 0, 1) they part by 2αk, with a linear coefficient α of 0.06 eV Å along [0 0 1], under 0.05 along [1 0 0], and next to nothing at right angles to both. The spins point towards the point or away from it, in a radial pattern, one way where k lies along [0 0 1] and the other way where it lies across that. Their component along any one axis makes up at most 76% of their squared length, with each direction of k weighted by its splitting squared. Rashba's pattern makes up 0% of the spins' squared length, with the same weights.", "Spins at the conduction edge: the band's two branches lie within 1 meV of each other. Near Γ they have no splitting that is linear in k, or one with a coefficient under 0.05 eV Å. The fit gives about 0.023, which is too small to be resolved here."]}, "run_times": {"this_property": ["r²SCAN+SOC single point with band energies (8 atoms, 96 k-points, with a search for the band edges over many further k-points): 29 s on 16 vCPUs (AMD EPYC)."]}}